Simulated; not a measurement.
{"formula": "CdCO3", "space_group": "R-3c", "property": "the elastic constants, and the bulk, shear and Young's moduli", "method": {"name": "small strains, starting from the crystal as relaxed in r²SCAN+rVV10", "program": "our DFT code", "run_in": "r²SCAN+rVV10", "as_run": ["Our DFT code strained the relaxed crystal, in r²SCAN+rVV10."], "by_quantity": ["bulk modulus: r²SCAN+rVV10, Hill's mean"], "in_general": "The cell is strained slightly along each independent direction, its atoms are relaxed, and the elastic constants are read from the stresses, in the ground state's own method and magnetic order. The moduli are Hill's means for a dense polycrystal at 0 K. They say how a perfect crystal gives at first, and nothing of when it yields or breaks. Our DFT code, VASP or ABINIT gives the forces and stresses, and our own scripts fit the constants to them. Outside our DFT code they also relax the atoms, and they correct VASP's stress for its cutoff."}, "notes": ["Our DFT code strained the relaxed crystal, in r²SCAN+rVV10."], "values": {"bulk_modulus_in_GPa": 111, "shear_modulus_in_GPa": 37, "Young's_modulus_in_GPa": 99}, "structure": {"cell": {"a": 4.936, "c": 16.11}, "sites": [["Cd", "6b", 0, 0, 0], ["C", "6a", 0, 0, 0.25], ["O", "18e", 0.2605, 0, 0.25]], "relaxed_in": "r²SCAN+rVV10", "starting_structure": "a measured one from the Crystallography Open Database"}, "notes_on_the_results": {"notes": ["Elastic constants in GPa (atoms relaxed under strains of about 1%, x along a and y in the plane of a and b): C₁₁ = 202, C₁₂ = 107, C₁₃ = 86.8, C₃₃ = 109, C₄₄ = 38.3, C₁₄ = 17.8.", "A polycrystal, by Hill's mean: bulk modulus 111 GPa, shear modulus 36.5 GPa, Young's modulus 98.8 GPa, Poisson's ratio 0.35."]}, "run_times": {"this_calculation": ["Our DFT code, r²SCAN+rVV10 relaxation in a fixed cell for the elastic constants, 5 runs (10 atoms, 196 k-points): from 13 s to 33 s (both of those: 5 steps) on 16 vCPUs, summing to 1.7 min."]}}